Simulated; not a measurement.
{"material": "amorphous SiO₂/largely crystalline HfO₂ with an oxide layer of 75% Gd and 25% V", "family": "dipole layers between amorphous silica and largely crystalline hafnia", "design": {"dopant": "V", "codopant": "Gd", "share": 75}, "added_cations_1e14_per_cm2": {"Gd": 5.44, "V": 1.81}, "method": "Learned potentials made this structure. NEP89 quenched the two films, and PET-MAD relaxed them, and then, with every mass set to 25 u, melted the middle of the stack at 5000 K, held it at 3200 K for 4.5 ps, cooled it to 1400 K in 9 ps and then to 100 K, and relaxed it. r²SCAN in VASP at 420 eV (PAW, Γ point, dipole correction) then relaxed it for up to 12 steps, towards 0.12 eV/Å. Atoms tagged 0 stayed where the potentials put them, and those tagged 2 moved as one body. A threshold shift is the vacuum step of a blank, which is the same stack with a layer of HfO₂, less this stack's. The learned potential is poor for open 4f shells, so it melted Y in place of Gd, and only the DFT relaxation tells the two apart. There Gd is trivalent, with its 4f electrons held in the core, so their levels are left out of the gap. Our DFT code has no PAW file of Eu, Gd or Yb with 4f in the core, so VASP calculated these cells. The undoped ones are our DFT code's.", "check_against_measurements": "This method missed its check: for six elements, differences between mean shifts were 0.32 V off, where 0.25 was allowed and predicting no change gives 0.44. That supports a large change's direction, and not its size. The other quantities are unchecked. Measured with Gd alone, in other stacks: about −0.35 V from a cap of unknown dose, though +0.11 V without the gate's silicon overlayer (Caraveo-Frescas et al., Applied Physics Letters, 2012). No measured shift was compared for V.", "limits": "There is no silicon channel, gate metal or fixed charge, and the layer was put at the interface by hand. The potentials have no explicit long-range electrostatics. PET-MAD's energies favour large dipoles more than r²SCAN's do, so it probably exaggerates differences between layers. The slab's free faces can set its gap. The melt's height is fixed by an assumed volume for each oxide, which the added thickness mostly repeats.", "note": "This is one small glass. Its step scatters from glass to glass by 0.6 to 1.2 V, depending on the layer, so only the mean of many is a prediction. A state's shares are of its weight inside VASP's PAW spheres, and another division would give other shares.", "zero_of_the_shifts": "The blank only adds HfO₂ to HfO₂, which should shift nothing, yet its vacuum step lies 0.26 ± 0.05 V from that of the stack with no layer, for an unknown cause. So the zero of these shifts is unsure by about that much, and those from the blank were mostly more negative than the measured ones.", "threshold_shift_of_all_cells_V": {"mean": -0.349, "standard_error": 0.066, "cells": 128, "mean_from_the_stack_with_no_layer": -0.084}, "r2SCAN": {"vacuum_step_hafnia_less_silica_eV": -2.428, "slab_gap_eV": 1.873, "highest_filled_state_shares": {"O": 0.96, "Si": 0.01, "Hf": 0.0, "Gd": 0.03, "V": 0.0}, "lowest_empty_state_shares": {"O": 0.16, "Si": 0.0, "Hf": 0.02, "Gd": 0.02, "V": 0.79}, "threshold_shift_V": 0.835, "largest_force_left_eV_per_angstrom": 0.311, "dopants": {"Gd": {"effective_coordination_number": 5.47, "oxygen_bond_angstrom": 2.293, "share_of_its_oxygens_on_Si": 0.34, "share_of_its_oxygens_on_Hf": 0.62}, "V": {"effective_coordination_number": 3.85, "oxygen_bond_angstrom": 1.721, "share_of_its_oxygens_on_Si": 0.0, "share_of_its_oxygens_on_Hf": 0.57}}, "Si_O_Si_bridges": 43, "oxygens_on_one_Si": 10, "O_O_bonds": 0}, "structure_from_the_learned_potentials": {"cell_angstrom": [10.5, 10.5, 29.0], "elements": "O O O Si O Si O Si O O O Si Si O Si O Si O O Si O O O Si Si O O O Si Si O Si O Si O Si O Si O Si O O Si O Si O O O O Si O O O O O O O O O O Si O Si O Si O O O O O Si O O O O O Hf O Hf Hf Hf Hf O O O O Hf O O Hf O O Hf O O Hf O O Hf O O O Hf O O O O Hf O Hf Hf O O O Hf O Hf O Hf O Hf O O Hf O O O O O O O O O O Hf Hf O Hf O Hf O O Hf O O O Gd O O Gd V O Gd O V O Gd O O O O Gd O Gd O O", "tags": "0001011001011100000101101101110001101010100110110100101011000011010100011111211122112121222222122211211121212212221112121112222121121121221221121111111111111111111111", "positions_angstrom": [[5.747, 2.725, 7.46], [1.735, 3.892, 5.491], [0.318, 4.396, 7.637], [6.286, 3.068, 8.941], [6.294, 5.914, 7.32], [4.612, 3.98, 11.332], [1.488, 3.745, 9.858], [0.259, 4.372, 6.01], [9.318, 0.576, 5.229], [8.643, 4.96, 12.216], [5.131, 6.697, 5.224], [9.92, 8.594, 11.151], [0.756, 4.974, 9.075], [10.333, 1.169, 14.137], [8.843, 1.992, 5.889], [10.344, 5.91, 5.607], [7.461, 5.685, 8.422], [9.013, 8.357, 5.869], [1.593, 8.544, 7.593], [6.86, 9.028, 10.851], [6.5, 4.325, 5.269], [5.772, 9.013, 9.62], [10.206, 10.0, 11.99], [5.953, 2.95, 5.87], [1.712, 7.918, 9.081], [6.261, 8.305, 12.188], [3.918, 0.04, 8.456], [10.022, 5.439, 10.025], [10.008, 5.567, 11.655], [4.344, 8.967, 8.825], [9.634, 3.344, 5.4], [9.035, 6.769, 6.071], [1.346, 0.962, 8.262], [1.615, 3.425, 11.455], [0.946, 1.982, 11.858], [6.416, 5.857, 5.69], [0.498, 8.504, 9.961], [2.049, 9.017, 6.111], [7.071, 1.877, 9.687], [10.226, 0.905, 8.292], [7.091, 6.35, 9.827], [4.352, 7.884, 7.562], [3.193, 3.701, 6.219], [1.689, 6.301, 8.946], [7.17, 1.346, 16.423], [0.735, 9.336, 5.253], [3.115, 8.413, 9.744], [0.558, 5.061, 18.05], [9.304, 1.963, 7.458], [8.146, 1.176, 10.623], [8.743, 6.346, 7.644], [9.842, 10.011, 7.566], [0.791, 4.66, 12.191], [4.4, 3.028, 5.306], [8.409, 8.556, 10.547], [3.531, 5.275, 6.7], [4.989, 3.499, 9.798], [3.19, 3.308, 11.807], [7.236, 1.981, 5.554], [2.794, 10.474, 6.218], [9.833, 9.723, 5.966], [7.792, 6.409, 5.116], [10.275, 1.069, 12.524], [8.822, 1.831, 12.014], [3.943, 6.858, 6.326], [9.51, 0.874, 9.766], [7.516, 4.09, 8.739], [10.103, 7.198, 12.036], [2.828, 7.73, 5.513], [3.059, 2.506, 7.341], [2.815, 0.906, 7.571], [7.184, 0.057, 11.314], [3.889, 10.23, 18.297], [2.299, 5.437, 19.88], [3.739, 9.57, 14.282], [0.558, 7.828, 18.192], [0.415, 5.559, 23.454], [3.738, 2.572, 18.281], [9.214, 8.842, 18.343], [0.459, 6.463, 19.676], [2.166, 8.224, 22.349], [7.414, 5.56, 23.454], [6.721, 10.264, 16.271], [8.687, 4.67, 16.526], [7.416, 6.812, 21.87], [7.693, 7.539, 17.86], [9.164, 8.223, 22.352], [5.64, 7.887, 20.159], [7.413, 4.088, 22.066], [5.662, 2.972, 22.356], [0.414, 9.339, 22.066], [9.163, 4.412, 23.881], [7.416, 0.308, 23.46], [7.412, 1.562, 21.878], [9.281, 7.925, 20.158], [0.415, 0.307, 23.46], [5.669, 9.661, 23.881], [2.164, 4.41, 23.884], [9.35, 3.847, 18.158], [0.27, 10.39, 18.453], [7.417, 9.341, 22.063], [5.284, 5.296, 19.542], [7.259, 1.617, 19.667], [8.703, 1.774, 16.946], [5.659, 1.604, 23.832], [3.528, 4.886, 17.344], [2.163, 6.852, 23.822], [2.114, 9.287, 18.553], [5.664, 6.855, 23.824], [3.913, 5.56, 23.452], [3.948, 6.716, 19.838], [3.911, 4.087, 22.064], [9.162, 9.659, 23.884], [9.166, 1.602, 23.832], [4.321, 6.501, 16.445], [9.33, 7.038, 15.235], [5.426, 3.777, 18.211], [2.162, 1.6, 23.835], [0.56, 1.41, 19.794], [5.662, 4.414, 23.878], [2.165, 3.953, 18.5], [5.536, 2.725, 20.2], [6.988, 5.438, 14.169], [2.162, 2.97, 22.359], [0.414, 6.812, 21.869], [3.915, 6.812, 21.869], [2.167, 9.658, 23.879], [6.259, 1.841, 17.721], [9.167, 6.853, 23.826], [7.981, 10.307, 18.912], [0.86, 8.829, 14.161], [0.414, 1.56, 21.877], [2.238, 8.001, 20.178], [9.332, 5.251, 19.75], [9.162, 2.972, 22.358], [3.992, 1.196, 19.764], [3.911, 1.561, 21.877], [5.667, 8.224, 22.35], [2.177, 0.179, 20.066], [3.917, 0.307, 23.459], [3.919, 9.34, 22.065], [9.234, 2.344, 20.045], [7.533, 6.129, 15.877], [0.414, 4.087, 22.067], [6.872, 2.037, 15.013], [5.743, 0.248, 19.999], [5.906, 9.33, 18.327], [2.824, 7.245, 15.326], [4.562, 5.567, 11.469], [6.079, 9.318, 14.3], [9.644, 8.588, 14.76], [3.927, 7.662, 17.985], [0.106, 0.927, 16.278], [1.97, 9.783, 16.409], [2.396, 8.874, 14.999], [5.937, 3.546, 12.209], [6.576, 6.075, 11.873], [9.572, 9.454, 16.267], [7.408, 3.799, 18.846], [8.303, 9.108, 13.932], [5.952, 5.244, 16.845], [7.37, 6.197, 19.733], [0.645, 2.504, 17.969], [7.582, 3.384, 13.474], [2.047, 2.762, 20.224], [5.833, 7.605, 15.603]]}, "structure_after_r2SCAN": {"cell_angstrom": [10.5, 10.5, 29.0], "elements": "O O O Si O Si O Si O O O Si Si O Si O Si O O Si O O O Si Si O O O Si Si O Si O Si O Si O Si O Si O O Si O Si O O O O Si O O O O O O O O O O Si O Si O Si O O O O O Si O O O O O Hf O Hf Hf Hf Hf O O O O Hf O O Hf O O Hf O O Hf O O Hf O O O Hf O O O O Hf O Hf Hf O O O Hf O Hf O Hf O Hf O O Hf O O O O O O O O O O Hf Hf O Hf O Hf O O Hf O O O Gd O O Gd V O Gd O V O Gd O O O O Gd O Gd O O", "tags": "0001011001011100000101101101110001101010100110110100101011000011010100011111211122112121222222122211211121212212221112121112222121121121221221121111111111111111111111", "positions_angstrom": [[5.747, 2.725, 7.46], [1.735, 3.892, 5.491], [0.318, 4.396, 7.637], [6.299, 3.047, 8.934], [6.294, 5.914, 7.32], [4.631, 3.808, 11.378], [1.552, 3.731, 9.823], [0.259, 4.372, 6.01], [9.318, 0.576, 5.229], [8.673, 4.846, 12.219], [5.131, 6.697, 5.224], [9.942, 8.491, 11.1], [0.803, 4.956, 9.057], [10.421, 1.044, 13.992], [8.843, 1.992, 5.889], [10.344, 5.91, 5.607], [7.461, 5.685, 8.422], [9.013, 8.357, 5.869], [1.593, 8.544, 7.593], [6.902, 8.892, 10.733], [6.5, 4.325, 5.269], [5.806, 8.979, 9.53], [10.229, 9.894, 11.914], [5.953, 2.95, 5.87], [1.76, 7.876, 9.054], [6.304, 8.166, 12.066], [3.918, 0.04, 8.456], [10.077, 5.406, 10.033], [10.039, 5.465, 11.663], [4.352, 8.97, 8.799], [9.634, 3.344, 5.4], [9.035, 6.769, 6.071], [1.346, 0.962, 8.262], [1.636, 3.334, 11.399], [0.929, 1.893, 11.696], [6.416, 5.857, 5.69], [0.541, 8.386, 9.957], [2.049, 9.017, 6.111], [7.077, 1.853, 9.685], [10.226, 0.905, 8.292], [7.073, 6.347, 9.825], [4.352, 7.884, 7.562], [3.193, 3.701, 6.219], [1.749, 6.264, 8.9], [7.423, 0.909, 16.207], [0.735, 9.336, 5.253], [3.147, 8.392, 9.737], [0.793, 4.53, 17.705], [9.304, 1.963, 7.458], [8.131, 1.084, 10.581], [8.743, 6.346, 7.644], [9.842, 10.011, 7.566], [0.827, 4.559, 12.175], [4.4, 3.028, 5.306], [8.462, 8.462, 10.451], [3.531, 5.275, 6.7], [5.014, 3.474, 9.81], [3.193, 3.137, 11.793], [7.236, 1.981, 5.554], [2.794, 10.474, 6.218], [9.833, 9.723, 5.966], [7.792, 6.409, 5.116], [10.299, 0.963, 12.396], [8.821, 1.706, 11.971], [3.943, 6.858, 6.326], [9.515, 0.833, 9.752], [7.516, 4.09, 8.739], [10.09, 7.114, 12.057], [2.828, 7.73, 5.513], [3.059, 2.506, 7.341], [2.815, 0.906, 7.571], [7.205, -0.077, 11.234], [4.152, 9.711, 17.985], [2.524, 4.919, 19.524], [3.887, 9.254, 13.982], [0.822, 7.313, 17.89], [0.662, 4.998, 23.126], [3.995, 2.082, 18.015], [9.516, 8.366, 18.075], [0.696, 5.927, 19.346], [2.414, 7.662, 22.022], [7.661, 4.999, 23.126], [7.098, 9.815, 16.111], [8.82, 4.235, 16.222], [7.663, 6.251, 21.543], [8.016, 7.064, 17.562], [9.412, 7.662, 22.025], [5.867, 7.326, 19.832], [7.66, 3.527, 21.739], [5.909, 2.411, 22.029], [0.661, 8.777, 21.739], [9.41, 3.851, 23.554], [7.663, -0.254, 23.132], [7.66, 1.0, 21.551], [9.548, 7.393, 19.849], [0.662, -0.255, 23.133], [5.916, 9.099, 23.554], [2.412, 3.849, 23.556], [9.571, 3.344, 17.8], [0.518, 9.862, 18.196], [7.664, 8.78, 21.735], [5.436, 4.685, 19.418], [7.528, 1.085, 19.382], [8.937, 1.393, 16.711], [5.907, 1.043, 23.505], [3.822, 4.365, 16.996], [2.41, 6.291, 23.494], [2.385, 8.759, 18.258], [5.912, 6.294, 23.496], [4.16, 4.998, 23.125], [4.168, 6.178, 19.527], [4.158, 3.525, 21.736], [9.41, 9.097, 23.557], [9.413, 1.041, 23.505], [4.572, 6.049, 16.128], [9.51, 6.535, 14.866], [5.662, 3.302, 17.986], [2.409, 1.039, 23.507], [0.82, 0.908, 19.486], [5.909, 3.853, 23.551], [2.414, 3.439, 18.16], [5.799, 2.176, 19.902], [6.848, 5.167, 14.183], [2.41, 2.408, 22.031], [0.661, 6.25, 21.541], [4.162, 6.251, 21.541], [2.414, 9.096, 23.552], [6.489, 1.376, 17.48], [9.414, 6.292, 23.498], [8.278, 9.817, 18.647], [1.06, 8.545, 13.882], [0.661, 0.998, 21.549], [2.481, 7.474, 19.888], [9.587, 4.731, 19.396], [9.41, 2.41, 22.03], [4.267, 0.657, 19.446], [4.159, 0.999, 21.549], [5.914, 7.662, 22.022], [2.444, -0.321, 19.733], [4.164, -0.254, 23.132], [4.166, 8.778, 21.738], [9.491, 1.839, 19.746], [7.747, 5.841, 15.775], [0.662, 3.525, 21.739], [6.995, 1.513, 14.786], [6.009, -0.287, 19.686], [6.178, 8.77, 17.995], [3.076, 6.817, 15.006], [4.561, 5.385, 11.626], [6.199, 9.167, 14.146], [9.83, 8.11, 14.406], [4.064, 7.12, 17.694], [0.368, 0.435, 16.002], [2.209, 9.304, 16.168], [2.608, 8.448, 14.704], [5.944, 3.285, 12.215], [6.596, 5.944, 11.892], [9.834, 8.917, 15.974], [7.656, 3.313, 18.561], [8.427, 8.729, 13.735], [6.25, 5.026, 16.914], [7.567, 5.615, 19.405], [0.904, 1.989, 17.669], [7.644, 3.175, 13.472], [2.278, 2.263, 19.907], [6.014, 7.375, 15.536]]}, "run_times": ["melt and quench of 2 cells with the learned potential PET-MAD, 64 runs (166 atoms): 2,123 to 7,068 s each on 4 vCPUs (AMD EPYC, Intel Xeon).", "r²SCAN relaxation in VASP, 128 runs (166 atoms): 1,186 to 7,533 s each on 16 vCPUs (AMD EPYC, Intel Xeon).", "HSE06 single point in VASP, 4 runs (166 atoms): 1,596 to 2,105 s each on 16 vCPUs (AMD EPYC)."]}